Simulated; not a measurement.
{"property": "core-level binding energies and their shifts (XPS)", "surface": "Si(100)-(2×1), with one OH and one H on each dimer, and every OH on the same side of the row", "species": "SiF2 (silicon difluoride), after a reaction on the surface. It has become F2HOSi (with OH from the slab, bonded to the surface's Si). Within the slab 1 Si–O bond opened.", "structure_from": "r²SCAN+rVV10 in our DFT code relaxed it, after a search with a learned potential. That search was for the whole adsorbate and met this product on the way, so other products may lie lower, and the barrier to it wasn't calculated. In that functional it lies at -2.67 eV from the clean slab and the free adsorbate.", "series": ["Core levels of the products of the adsorption of SiF2 on Si(100), changing how the surface is ended"], "slab": "The slab was cut from the bulk crystal, with 7 atomic layers and an H-capped back. The lowest 2 layers and their H are held. The best arrangements from annealing with the learned potential PET-MAD-S were at most 0.01 eV lower in DFT. Here its cell has 57 Si, 24 H, 4 O and 2 F in all, on 1.18 nm², which makes 0.85 of the added species per nm². The clean face is metastable, as a rearranged form of a slab of 84 atoms lies about 0.8 eV lower in r²SCAN+rVV10.", "definition": "A binding energy is the energy that takes one electron out of that atom's core shell, with the other electrons relaxed and the nuclei held, as in the main line of an X-ray photoelectron spectrum (XPS). It counts from the clean face's vacuum level, with the substrate's own lines held where they are on the clean face, as spectra are aligned in practice. A measured spectrum counts from the sample's Fermi level, and so lies several eV lower, so it's the distances between the lines here, the substrate's included, that compare with one. A shift is this line less the other, so that a positive one is a higher binding energy. Its initial-state part is the change in the depth of the shell's Kohn–Sham level without a hole, and its final-state part is the rest, which is negative where the hole is better screened. Satellites, multiplets and vibrations are left out.", "method": "Plane-wave PAW DFT in VASP 6.6.1, in r²SCAN, HSE06 and PBEsol, all on that one structure, with a cutoff of 450 eV, real-space projectors, Gaussian smearing of 0.05 eV, a shifted 2×2 mesh, and the Coulomb kernel cut off across the vacuum. The PAW files are Si_GW, H, O and F. Each energy is the difference of two self-consistent total energies, with and without the hole (ΔSCF). The hole is spherical and has no spin, and the rest of the core is frozen. The runs have no spin. The electron leaves the slab. Our own classical correction turns the thin slab, with a hole in every cell, into a thick solid with one hole. It treats the hole as a charge in a layered dielectric (after Komsa and Pasquarello, Phys. Rev. Lett. 110, 095505, 2013), whose permittivity is the slab's own answer to a field in r²SCAN. With a hole the bands' fillings are held, with few or no empty bands, so VASP's warnings of too few bands and of their order are expected. The energy is minimised until a step gains under 3 meV, or for at most 16 steps (twice, if those still gain over 30), in PBEsol from the ground state's orbitals, and then in each other functional from the last one's. That aims at the state which grows out of the ground state, though where the hole pulls an empty level down, electrons can drift into it. HSE06 took one point of that mesh, plus r²SCAN's change from there to the whole mesh. Charges are Bader's, from critic2, and count the hole's own. They're only a rough guide to a shift, since a hole makes its atom's basin swell, and the border between two atoms of one element moves easily. So a species' gain of Bader electrons overstates what the hole draws from the slab, most of all where its atom is bonded to the surface. A bond here is a distance within about 0.4 Å of the sum of two covalent radii.", "scale": "The calculation gives only differences, so each functional is made to match one measured line of each element, which no shift depends on: Si 2p3/2 at 107.1 eV in SiH4 gas (our estimate from the 107.3 eV that Ozaki et al., 2016 give for Si 2p, which we take for the doublet's centre); F 1s at 694.31 eV in HF gas (as given by Beach, 1985); O 1s at 539.9 eV in H2O gas (as given by Ozaki et al., 2016).", "known_errors": "Our lab check was on bare and ended faces of Si, Ge, diamond and SiC, small organic molecules on Si and Ge, and bare III–V faces. r²SCAN missed 31 measured shifts between two lines of one element in one sample by 0.12 eV on average, or 25% of their mean size (HSE06 by 0.12 eV and PBEsol by 0.14 eV), and by 0.6 at most, and had the right sign in 24 of the 25 of 0.2 eV or more. It missed 6 distances between lines of unlike elements by 0.17 eV on average, or 0.06% (HSE06 by 0.16 eV and PBEsol by 0.24 eV), and by 0.3 at most. In a change of those from one species or surface to another it missed by 0.23 eV, or 25% of the changes' mean size. That met our own marks. It had no case like this one, with such a species on this sort of substrate, so these values' errors may be larger. On the molecules by which we chose the PAW files, r²SCAN's shifts differed on average from those of all-electron PySCF, whose whole core relaxes, by 0.18 eV for Si (7%; 6 molecules; 0.11 eV in the final-state part alone), 0.03 eV for F (3%; 8 molecules; 0.01 eV in the final-state part alone) and 0.03 eV for O (2%; 8 molecules; 0.05 eV in the final-state part alone). In tests on a few insulators and semiconductors, a line moved by 0.03 eV on average and 0.16 at most with the holes twice as far apart, at the same coverage (21 holes, in PBEsol); by 0.03 eV on average and 0.10 at most with a thicker slab (9 holes, in PBEsol); by 0.01 eV on average and 0.08 at most with a finer k-mesh (15 holes, in PBEsol); by 0.03 eV on average and 0.13 at most with a cutoff of 600 eV and exact projectors (9 holes, in r²SCAN). No shift of a surface species from a free molecule was checked against measurements, and such a one also has the error of the face's vacuum level. The lines are for this coverage, and include the field of the species in the other cells. In three PBEsol tests outside metals, a quarter of the coverage moved a line by 0.14 to 0.37 eV, or 14 to 27% of the species' change to the vacuum level. A line also depends on its structure: bonds 0.02 Å shorter moved one molecule's Hf 4f by 0.22 eV.", "substrate": {"about": "Its own lines are of a hole on one atom near the clean slab's middle, which is only 6 Å under its outermost atoms, moved by their initial-state shifts to the mean of that element's atoms there.", "binding_energy_eV": {"Si 2p3/2": {"r²SCAN": 103.57, "HSE06": 103.68, "PBEsol": 103.71}}, "standard_deviation_of_those_atoms'_levels_in_r²SCAN_eV": {"Si": 0.15}, "electronic_permittivity_in_the_slab's_middle_in_r²SCAN": 11.2, "change_of_the_vacuum_level_from_the_clean_face's_in_r²SCAN_eV": 0.54}, "lines": [{"line": "Si 2p3/2", "atom": "Si1", "which_is": "Si in F2Si, bonded to 2 F, and to O and Si of the surface", "atoms_like_it_with_itself": 1, "bond_lengths_ang": {"F": [1.59, 1.6], "surface O": [1.61], "surface Si": [2.31]}, "height_over_the_clean_face's_outermost_heavy_atom_ang": 0.6, "binding_energy_eV": {"r²SCAN": 106.76, "HSE06": 106.85, "PBEsol": 106.58}, "shifts": [{"from": "the substrate's own line", "eV": {"r²SCAN": 3.19, "HSE06": 3.17, "PBEsol": 2.87}, "initial-state_part_in_r²SCAN_eV": 1.45, "final-state_part_in_r²SCAN_eV": 1.74}, {"from": "free SiF2's Si bonded to 2 F", "eV": {"r²SCAN": -3.45, "HSE06": -3.5, "PBEsol": -3.61}, "initial-state_part_in_r²SCAN_eV": -0.56, "final-state_part_in_r²SCAN_eV": -2.89}], "in_r²SCAN": {"bader_charge_without_and_with_the_hole_e": [2.29, 2.13], "species'_gain_of_bader_electrons_with_the_hole": 0.93, "correction_for_the_hole's_images_already_included_eV": 2.73}}, {"line": "F 1s", "atom": "F2", "which_is": "F in F2Si, bonded to Si", "atoms_like_it_with_itself": 2, "bond_lengths_ang": {"Si": [1.59]}, "height_over_the_clean_face's_outermost_heavy_atom_ang": 0.6, "binding_energy_eV": {"r²SCAN": 690.75, "HSE06": 690.7, "PBEsol": 690.66}, "shifts": [{"from": "free SiF2's F bonded to Si", "eV": {"r²SCAN": -2.47, "HSE06": -2.41, "PBEsol": -2.55}, "initial-state_part_in_r²SCAN_eV": -0.74, "final-state_part_in_r²SCAN_eV": -1.73}], "in_r²SCAN": {"bader_charge_without_and_with_the_hole_e": [-0.85, -0.04], "species'_gain_of_bader_electrons_with_the_hole": 0.59, "range_of_the_like_atoms'_initial-state_shifts_from_this_one_eV": [0.0, 0.27], "correction_for_the_hole's_images_already_included_eV": 2.8}}, {"line": "Si 2p3/2", "atom": "Si3", "which_is": "surface Si bonded to 3 Si, and to Si of the species", "atoms_like_it_with_itself": 1, "bond_lengths_ang": {"Si": [2.35, 2.35, 2.4], "species Si": [2.31]}, "height_over_the_clean_face's_outermost_heavy_atom_ang": -1.6, "binding_energy_eV": {"r²SCAN": 103.69, "HSE06": 103.82, "PBEsol": 103.83}, "shifts": [{"from": "the substrate's own line", "eV": {"r²SCAN": 0.12, "HSE06": 0.14, "PBEsol": 0.12}, "initial-state_part_in_r²SCAN_eV": -0.07, "final-state_part_in_r²SCAN_eV": 0.19}], "in_r²SCAN": {"bader_charge_without_and_with_the_hole_e": [0.03, -1.55], "correction_for_the_hole's_images_already_included_eV": 2.4}}, {"line": "O 1s", "atom": "O4", "which_is": "surface O bonded to H, and to Si of the species", "atoms_like_it_with_itself": 1, "bond_lengths_ang": {"H": [0.97], "species Si": [1.61]}, "hydrogen_bonds": ["donated to O, 1.86 Å from the H"], "height_over_the_clean_face's_outermost_heavy_atom_ang": 1.4, "binding_energy_eV": {"r²SCAN": 536.74, "HSE06": 536.72, "PBEsol": 536.69}, "in_r²SCAN": {"bader_charge_without_and_with_the_hole_e": [-1.47, -0.84], "correction_for_the_hole's_images_already_included_eV": 2.9}}], "agreement_of_the_functionals": {"shifts_whose_sign_they_agree_on": 4, "shifts_whose_sign_they_disagree_on": 0, "their_mean_span": "0.16 eV, or 7% of the shifts' mean size"}, "clean_face's_top_atoms'_binding_energies_in_r²SCAN_eV": ["O bonded to H and Si, 0.0 Å deep: 536.60", "Si bonded to O and 3 Si, 1.5 Å deep: 104.55", "Si bonded to H and 3 Si, 1.5 Å deep: 103.77", "Si bonded to 4 Si, 2.8 Å deep: 103.48"], "structure": {"about": "In Å, with z along the outward normal. The atoms with lines are numbered, and the rest of the species and the slab's nearest atoms follow.", "cell_ang": [[10.872, 0.0, 0.0], [0.0, 10.872, 0.0], [0.0, 0.0, 22.0]], "atoms": ["Si1 0.00 0.00 0.00", "F2 -1.29 0.94 -0.02", "Si3 0.55 -0.60 -2.17", "O4 1.19 0.66 0.86", "F -0.49 -1.30 0.80", "H 1.74 1.34 0.45", "H -2.07 -2.50 0.04", "Si 1.47 1.22 -3.35", "Si -1.27 -1.52 -3.34", "Si 2.25 -2.29 -2.13", "H -2.87 2.84 -0.69", "O 2.74 2.53 -0.57", "O -2.70 -2.94 -0.55", "H 2.61 -2.65 -0.72", "H 3.27 3.20 -0.11", "Si 0.02 -2.80 -4.82", "Si 2.76 -0.07 -4.83"]}, "run_times": ["the ground state of a slab in VASP, in PBEsol and then r²SCAN, with its answer to a field (87 atoms): 618 s on 16 vCPUs (AMD EPYC).", "the ground state of a slab in VASP, in PBEsol and then r²SCAN and then HSE06 (87 atoms): 719 s on 16 vCPUs (Intel Xeon).", "a core hole of a slab in VASP, in PBEsol and then r²SCAN, 4 runs (87 atoms): 206 to 330 s each on 16 vCPUs (AMD EPYC, Intel Xeon).", "a core hole of a slab in VASP, in PBEsol and then r²SCAN and then HSE06, 4 runs (87 atoms): 266 to 449 s each on 16 vCPUs (AMD EPYC, Intel Xeon)."]}